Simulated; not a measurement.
{"formula": "LiAsSe2", "space_group": "Cc", "property": "point defect", "of": {"defect": "Li vacancy"}, "method": {"name": "HSE06 supercell at one k-point, with the atoms held where r²SCAN left them after a search in PBEsol, and corrected for its size", "program": "VASP 6.6.1, with our DFT code for the band gap and the permittivities, and pydefect 0.10.1 for the correction", "known_error": "This sort of defect wasn't checked systematically, but donors' levels deeper than 0.1 eV were 0.3 eV from measured ones on average, and anion vacancies' 0.5 eV; it binds localised holes less deeply than our study in r²SCAN, by up to 2 eV in the widest gaps."}, "notes": ["Charges from +1 to −1 were calculated, in a supercell of 48 atoms whose images lie 10.7 Å apart. There, at one mean-value k-point, away from Γ, VASP relaxed eight defect structures with PBEsol, and then, with r²SCAN, the best at each charge that the defect held. A relaxation stops, often at its first step in the second functional, once it is predicted to gain under 4 meV more in the first or 8 meV in the second, and that gain is counted. One that runs out of steps may have up to 50 meV left. The size correction (after Kumagai and Oba) uses a static permittivity of 10.9 to 18.7 by axis.", "Only the nearest neighbours are listed, so longer bonds may be left out."], "caution": "Some of these results are doubtful; see the notes after them.", "values": {"host_band_gap_eV": 1.28, "stable_charges": [1, 0, -1], "further_charges_may_be_stable": true, "transition_levels": [{"charges": "+1/0", "above_valence_band_eV": 0.22, "below_conduction_band_eV": 1.07}, {"charges": "0/-1", "above_valence_band_eV": 0.31, "below_conduction_band_eV": 0.98}]}, "structure": {"cell": {"a": 12.48, "b": 5.612, "c": 5.637, "beta": 112.72}, "sites": [["Li", "4a", 0, 0.2323, 0], ["As", "4a", 0.2155, 0.283, 0.6711], ["Se", "4a", 0.0136, 0.2634, 0.5193], ["Se", "4a", 0.2574, 0.2869, 0.2768]], "relaxed_in": "r²SCAN", "starting_structure": "a measured one from the Crystallography Open Database"}, "ground_state": {"method": "r²SCAN", "program": "our DFT code", "energy_above_hull_meV_per_atom": 0, "magnetic_order": "none"}, "notes_on_the_results": {"notes": ["VASP then ran HSE06 on three of the defect's structures and on the perfect cell, with the atoms held. Those are the states that were stable in r²SCAN or might become so, and the hybrid hasn't tested any other charge. The valence-band top is the perfect cell's highest level, moved by r²SCAN's step from its k-point to the true top, and the gap of 1.3 eV is HSE06's by our DFT code.", "As the Fermi level rises through the gap, the defect's charge goes from +1 to 0, then −1. (+1/0) lies 0.22 eV above the valence-band top and 1.07 eV below the conduction-band bottom. (0/−1) lies 0.31 eV above the valence-band top and 0.98 eV below the conduction-band bottom.", "Counting from the valence-band top, the study from r²SCAN's energies, in the same gap, has (+1/0) unsettled at 0.01 eV; (0/−1) at 0.36 eV. That study's energy at a charge of 0 isn't plain r²SCAN's, whose self-interaction tends to spread a carrier. The trapped hole's energy is taken from its orbital, as calculated in the same structure without that carrier.", "At a charge of −1, its 6 nearest Se (at first 2.79 to 3.00 Å away) move about 0.05 Å outwards. At a charge of 0, with one unpaired electron and 72% of the atoms' spin on two Se, its 6 nearest Se (at first 2.79 to 3.00 Å away) move by up to 0.4 Å outwards. At a charge of +1, one Se atom nearby moves 1.2 Å towards the site, and then has 1 Se at 2.39 Å and 2 As at 2.54 to 2.63 Å.", "With self-interaction taken out, the study in r²SCAN traps a hole 0.36 eV from the valence-band top, at a charge of 0. Methods can differ by half an eV or more on such a carrier, even on one structure.", "The study in r²SCAN has these doubts, which the hybrid hasn't tested. With the Fermi level at the valence-band top, As on Li's site and a distant vacancy of As together cost 1.1 eV less, so there this vacancy may turn into such a pair.", "The charge 0 is stable by only 0.04 eV, which is within this method's error, so it may not be stable at all.", "The remaining notes are on the crystal's structure and ground state.", "Learned potentials relaxed some other structures of this formula and put them higher, and DFT didn't calculate them, so one may still be lower.", "At its size, the gap in r²SCAN is typically 20 to 40% too narrow, by our tests, and can be under half the real one."]}, "run_times": {"this_property": ["Our DFT code, r²SCAN single point (8 atoms, 48 k-points): 11 s on 4 vCPUs (AMD EPYC).", "Our DFT code, HSE06 single point with band energies (8 atoms, 100 k-points, bands at 3 k-points): 2.2 min on 16 vCPUs (AMD EPYC).", "Our DFT code, r²SCAN single point with band energies (8 atoms, 5×5×5 k-mesh, bands at 4 k-points): 14 s on 4 vCPUs (AMD EPYC).", "Our DFT code, r²SCAN DFPT Γ-point phonons, permittivity and Born charges with their ground state (8 atoms, 128 k-points, 432-point k-mesh for the density and further k-points of its own for the field's response): 2.6 min on 16 vCPUs (AMD EPYC).", "pydefect, finite-size charge corrections, 15 runs: 2 to 5 s each on 4 vCPUs (AMD EPYC), summing to 56 s.", "Its runs, timed or not, include those on the perfect crystal, and the semilocal search for the defect's structures."]}}